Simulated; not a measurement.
{"formula": "C13H20Br2O5", "space_group": "P1", "property": "spin–orbit splittings at the band edges", "method": {"name": "r²SCAN with spin–orbit coupling", "program": "dft", "known_error": "In our tests on 11 semiconductors with no atom heavier than tellurium, r²SCAN's split-off energies were typically 5% under the measured ones (in Carrier and Wei, arXiv:cond-mat/0403409), while its gaps are usually too narrow, and its spin splittings have had only one test against measurement (Sakano et al., arXiv:1205.3005)."}, "notes": ["The bands, and so the gap, were made self-consistent with spin–orbit coupling, with no atom moved.", "Coordinates of k are in the reciprocal axes of the conventional cell.", "The remaining notes are on the crystal's structure and ground state.", "In a crystal of molecules, the gap in r²SCAN+rVV10 was typically 35 to 45% narrower than by G₀W₀ in our tests."], "values": {"r²SCAN_gap_without_the_coupling_eV": 4.51, "r²SCAN_gap_with_the_coupling_eV": 4.51, "valence_top_at": "near k = (0.42, 0.25, −0.17)", "conduction_bottom_at": "zone-boundary point k = (0.5, 0, 0)", "valence_spin_splitting_meV": 3, "conduction_spin_splitting_meV": 0, "conduction_spin_splitting_coefficient_α_eV_Å": "under 0.05"}, "structure": {"cell": {"a": 5.49, "b": 8.333, "c": 9.127, "alpha": 64.89, "beta": 89.79, "gamma": 89.54}, "sites": [["C", "1a", 0, 0, 0], ["C", "1a", 0.0054, 0.2326, 0.7358], ["C", "1a", 0.1267, 0.9643, 0.1591], ["C", "1a", 0.1687, 0.088, 0.8534], ["C", "1a", 0.4711, 0.8524, 0.6124], ["C", "1a", 0.6274, 0.41, 0.1172], ["C", "1a", 0.6712, 0.774, 0.7333], ["C", "1a", 0.7527, 0.338, 0.2829], ["C", "1a", 0.7879, 0.5141, 0.9697], ["C", "1a", 0.8478, 0.291, 0.8435], ["C", "1a", 0.9333, 0.1867, 0.3217], ["C", "1a", 0.9681, 0.9062, 0.3096], ["C", "1a", 0.9634, 0.4193, 0.9019], ["H", "1a", -0.0042, 0.1381, 0.4476], ["H", "1a", 0.0528, 0.5242, 0.7988], ["H", "1a", 0.0833, 0.8616, 0.4178], ["H", "1a", 0.0944, 0.2302, 0.2441], ["H", "1a", 0.1094, 0.3542, 0.9883], ["H", "1a", 0.23, 0.9958, 0.8051], ["H", "1a", 0.2397, 0.0757, 0.1472], ["H", "1a", 0.3274, 0.1447, 0.8856], ["H", "1a", 0.2929, 0.8124, 0.6685], ["H", "1a", 0.4872, 0.996, 0.5535], ["H", "1a", 0.4914, 0.8035, 0.5191], ["H", "1a", 0.494, 0.5082, 0.1173], ["H", "1a", 0.5977, 0.1814, 0.1117], ["H", "1a", 0.6063, 0.2951, 0.373], ["H", "1a", 0.673, 0.3439, 0.7857], ["H", "1a", 0.8466, 0.4463, 0.2966], ["H", "1a", 0.8505, 0.7968, 0.3199], ["H", "1a", 0.8877, 0.1801, 0.671], ["H", "1a", 0.8927, 0.6108, 0.9948], ["H", "1a", 0.9221, 0.8772, 0.0054], ["O", "1a", 0.4874, 0.2797, 0.0956], ["O", "1a", 0.6111, 0.612, 0.8435], ["O", "1a", 0.7973, 0.1208, 0.9738], ["O", "1a", 0.8126, 0.0458, 0.3016], ["O", "1a", 0.8643, 0.8448, 0.7321], ["Br", "1a", 0.1874, 0.4214, 0.5648], ["Br", "1a", 0.365, 0.7719, 0.1941]], "relaxed_in": "r²SCAN+rVV10", "starting_structure": "a measured one from the Crystallography Open Database"}, "ground_state": {"method": "r²SCAN+rVV10", "program": "dft", "energy_above_hull_meV_per_atom": 200, "magnetic_order": "none"}, "notes_on_the_results": {"notes": ["Without the coupling, neither edge is a threefold level that lies clear of the other bands, so no split-off energy is given.", "Spins at the valence edge: the band's two branches lie 2.7 meV apart. The edge is a valley away from the k-points at which time reversal makes them meet, so it has no linear coefficient.", "Spins at the conduction edge: the band's two branches lie within 1 meV of each other. Near the zone-boundary point k = (0.5, 0, 0) they have no splitting that is linear in k, or one with a coefficient under 0.05 eV Å. The fit gives about 0.032, which is too small to be resolved here.", "The remaining notes are on the crystal's structure and ground state.", "Its volume ends 5% smaller than in the measured structure from which it began. The calculation leaves out thermal and zero-point expansion."]}, "run_times": {"this_property": ["r²SCAN single point, 2 runs (40 atoms): 7 s (36 k-points) and 15 s (112 k-points) on 16 vCPUs (AMD EPYC).", "r²SCAN single point with band energies, 2 runs (40 atoms, 36 k-points): 15 s (bands at 114 k-points) and 26 s (bands at 30 k-points) on 16 vCPUs.", "r²SCAN+SOC single point with band energies (40 atoms, 36 k-points, with a search for the band edges over many further k-points): 80 s on 16 vCPUs (AMD EPYC).", "Together these used 38 vCPU-minutes."]}}